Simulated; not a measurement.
{"formula": "Nb2(PO4)3", "space_group": "Pbcn", "property": "electric field gradients and quadrupole couplings", "method": {"name": "r²SCAN", "program": "dft", "known_error": "In our tests on 74 crystals, none a known magnet or with a U, 83 quadrupole couplings lay typically 10% from the measured ones, but small ones can be far off, and in four salts with nearly degenerate d orbitals Fe's Mössbauer splittings were mostly 1.6 to 3 times too large."}, "notes": ["The gradients are for atoms at rest. Vzz is the tensor's principal value of largest size. A coupling is the size of eQVzz/h, for the isotope's tabulated quadrupole moment Q (Stone, IAEA, INDC(NDS)-0833, 2021). A site's number counts its element's sites in the structure's order.", "The gradients are those of the magnetic state, whose order, uneven filling of the orbitals or slight distortion can give a site a gradient or an asymmetry that the structure's symmetry forbids. Where it makes a site's atoms differ, the largest is given. An NQR line leaves out the hyperfine field of that order, which would split it.", "The remaining notes are on the crystal's structure and ground state.", "Without a U, r²SCAN can turn an insulating oxide or halide with moments into a metal.", "r²SCAN can give a metal moments that are too large, or that the real one lacks, and can choose the wrong order."], "caution": "The crystal's structure or ground state is in some doubt; see the notes after the results.", "structure": {"cell": {"a": 12.115, "b": 8.802, "c": 8.875}, "sites": [["Nb", "8d", 0.1186, 0.2474, 0.0356], ["P", "4c", 0, 0.9702, 0.25], ["P", "8d", 0.1445, 0.3955, 0.3837], ["O", "8d", 0.0327, 0.3266, 0.4252], ["O", "8d", 0.0616, 0.1317, 0.8606], ["O", "8d", 0.0845, 0.0703, 0.169], ["O", "8d", 0.1434, 0.4335, 0.9076], ["O", "8d", 0.1716, 0.3615, 0.2189], ["O", "8d", 0.2324, 0.3236, 0.487]], "relaxed_in": "r²SCAN", "starting_structure": "a calculated one from the Materials Project"}, "values": {"sites": {"Nb": {"Vzz_1e21_V_per_m2": 4.24, "asymmetry": 0.77, "Vzz_axis": "at 20° to its shortest bond (to O)", "isotope": "93Nb", "quadrupole_coupling_size_MHz": 32.8, "highest_NQR_line_MHz": 5.19}, "P1": {"Vzz_1e21_V_per_m2": 0.75, "asymmetry": 0.29}, "P2": {"Vzz_1e21_V_per_m2": -1.36, "asymmetry": 0.06}, "O1": {"Vzz_1e21_V_per_m2": 9.9, "asymmetry": 0.03, "isotope": "17O", "quadrupole_coupling_size_MHz": 6.13, "highest_NQR_line_MHz": 1.84}, "O2": {"Vzz_1e21_V_per_m2": 9.72, "asymmetry": 0.03, "isotope": "17O", "quadrupole_coupling_size_MHz": 6.02, "highest_NQR_line_MHz": 1.81}, "O3": {"Vzz_1e21_V_per_m2": 9.56, "asymmetry": 0.1, "isotope": "17O", "quadrupole_coupling_size_MHz": 5.92, "highest_NQR_line_MHz": 1.77}, "O4": {"Vzz_1e21_V_per_m2": 9.68, "asymmetry": 0.12, "isotope": "17O", "quadrupole_coupling_size_MHz": 5.99, "highest_NQR_line_MHz": 1.79}, "O5": {"Vzz_1e21_V_per_m2": 9.51, "asymmetry": 0.14, "isotope": "17O", "quadrupole_coupling_size_MHz": 5.89, "highest_NQR_line_MHz": 1.76}, "O6": {"Vzz_1e21_V_per_m2": 9.32, "asymmetry": 0.05, "isotope": "17O", "quadrupole_coupling_size_MHz": 5.77, "highest_NQR_line_MHz": 1.73}}}, "ground_state": {"method": "r²SCAN", "program": "dft", "energy_above_hull_meV_per_atom": 0, "magnetic_order": "ferromagnetic", "kind_of_order_is_decided_in_this_method": false}, "notes_on_the_results": {"notes": ["By Löwdin's projections, Nb's d orbitals hold 2.95 electrons, and dxy + dx²−y² − (dxz + dyz)/2 − dz² is +0.25, with z along the axis of Vzz. These counts move charge from anions to cations, so they compare only between sites with like neighbours, and to about 0.03 electron. A positive imbalance makes Vzz more positive, but uneven p orbitals, which aren't counted, often outweigh it.", "At P1, P2, O1, O2, O3, O4, O5 and O6, a coarser mesh of k-points may change the gradient by up to a quarter, or by 0.04 × 10²¹ V/m² where it is small.", "The remaining notes are on the crystal's structure and ground state.", "The crystal's relaxation began in space group P2_1/c with 68 atoms in the primitive cell, and ended within 0.03 Å of the higher symmetry of space group Pbcn.", "The magnetic order is undecided, since the lowest states are too close to rank with confidence.", "The ground state's Fermi level lies about 0.3 eV above a gap of about 3.4 eV, with 4 electrons between them for every 68 atoms."]}, "run_times": {"this_property": ["r²SCAN single point with electric field gradients, 2 runs (68 atoms, spin-polarised): 1.9 min (60 k-points) and 10 min (120 k-points) on 16 vCPUs.", "r²SCAN single point (68 atoms, 96 k-points, spin-polarised): 9.1 min on 16 vCPUs (Intel Xeon).", "Together these used 5.6 vCPU-hours."]}}